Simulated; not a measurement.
{"formula": "Rb4CeU3Te8", "space_group": "R-3m", "property": "magnetic ground state among collinear orders", "method": {"name": "r²SCAN+rVV10", "program": "dft", "known_error": "On compounds of Ce, Yb and the actinides in our tests, it told rightly whether a magnet has a net moment or is an antiferromagnet in 29 of 41, and gave moments to 30 of 43 that have no magnetic order. Its competing phases and elements may have used any of our builds. Put on one zero, their energies agreed within 0.13 meV per atom in nine of ten, but about one magnetic run in fifty ended in another state."}, "notes": ["The moments are spins alone, and a site's is that within a sphere whose radius is about 0.4 of its atom's shortest bond.", "A label such as Te1 counts that element's sites, in the structure's order.", "The values with spin–orbit coupling rest on a further run, with no atom moved and the spins started along c. All the others leave it out. A small change in Ce's spin doesn't show that the coupling matters little.", "r²SCAN leaves the 4f electron of trivalent Ce at the Fermi level, which can make an insulator a metal. A partly filled 4f shell has several states in r²SCAN, and a calculation can end in one that is up to 0.1 eV per atom above the lowest.", "A partly filled 5f shell has several states in r²SCAN, and a calculation can end in one that is up to 0.1 eV per atom above the lowest, with another gap and another ranking of the magnetic orders.", "The moments on uranium are the spins alone, without the orbital moment, which opposes the spin and is usually as large or larger. The real moments on uranium, and their order, may be quite different, or they may vanish.", "Beside the open 4f shell of trivalent Ce, Eu or Yb, the gap in r²SCAN+rVV10 usually opens at the 4f levels, and was 4 to 8 times too narrow in our tests on five oxides.", "With spin–orbit coupling a gap in r²SCAN+rVV10 is usually too narrow, so it needn't be nearer the real one than the gap without.", "The moment on Ce is the spin alone, without the orbital moment, which opposes the spin and is usually larger."], "caution": "Some of these results are doubtful; see the notes after them.", "values": {"magnetic_order": "ferromagnetic", "kind_of_order_is_decided_in_this_method": false, "net_moment_μB_per_formula_unit": 10.0, "magnetisation_T": 0.19, "site_moments_μB": {"Ce": 1.09, "U": 2.8, "Te1": -0.05, "Te2": -0.04}, "with_spin_orbit": {"sizes_of_spin_moments_μB": {"Ce": 1.11, "U": 2.65}, "net_spin_moment_μB_per_formula_unit": 9.66}, "without_it_on_the_same_k_points": {"sizes_of_spin_moments_μB": {"Ce": 1.09, "U": 2.8}, "net_spin_moment_μB_per_formula_unit": 10.0}}, "structure": {"cell": {"a": 9.265, "c": 25.278}, "sites": [["Rb", "3a", 0, 0, 0], ["Rb", "9e", 0.5, 0, 0], ["Ce", "3b", 0, 0, 0.5], ["U", "9d", 0.5, 0, 0.5], ["Te", "6c", 0, 0, 0.2356], ["Te", "18h", 0.1656, 0.8344, 0.0974]], "relaxed_in": "r²SCAN+rVV10", "starting_structure": "a calculated one from the Alexandria database"}, "ground_state": {"method": "r²SCAN+rVV10", "program": "dft", "energy_above_hull_meV_per_atom": 0}, "notes_on_the_results": {"notes": ["By their coarse meshes of k-points, the list's energies can be several meV off.", "The magnetic order is undecided, since the lowest states are too close to rank with confidence. One of them has opposed spins and no net moment, and the values are for another.", "This is the lowest state found from nine collinear starts. The list's distances and energies, per Ce or U atom, are from rougher runs with fewer k-points, on the structure relaxed from parallel spins. With the full k-points, and relaxed only where that promised a gain, the best other state lies 0.1 meV per Ce or U atom higher. The gap depends on the order: in r²SCAN+rVV10 and on the same k-points, another state, with opposed spins and no net moment, has a gap that is 0.11 eV wider. The list leaves out further states, from +9.4 up."]}}